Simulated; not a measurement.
{"formula": "TiCo2Sn2", "space_group": "Pmmn", "property": "orbital make-up of the electronic states", "method": {"name": "r²SCAN, with Löwdin's projections of the states", "program": "our DFT code", "known_error": "In our tests on 61 crystals, our DFT code and VASP agreed within 0.05 eV on a centre and 1 point on a share nine times in ten, but another choice of orbitals often changes a share by 10 to 60% of itself, and typically moves a centre by 0.1 eV, or by 0.3 for an early metal's d and 0.7 for a metal's p."}, "notes": ["Our DFT code projects the states on free atoms' orbitals, made orthogonal by Löwdin's method, and our own script averages over energy, so counts and shares are approximate.", "A shell's centre is the mean energy of the middle 80% of its filled states, over all its element's atoms, and its marks are the means around their 10% and 90% points. Its count includes its share of the bonds, so a formally empty shell has one too.", "Energies are from the Fermi level, and states are counted down to −12 eV, or −17 for Ti 3d, Sn 5s and Sn 5p. A shell may have gaps between its marks, so its centre is a mean and needn't be a level. Weight in a distant band can pull a mark far out, and the centre too.", "Densities of states are of both spins, and are converged to about 5%, except beside narrow peaks and in dips. Those at the Fermi level are averaged over about 0.1 eV, so beside a steep edge they take in its tail.", "The rest of the states lies in shells that aren't named, such as most elements' outer s, or in no orbital, as between the atoms. Most metals' empty p shells aren't projected on, so their neighbours' counts and shares take in part of that weight.", "These states are calculated without spin–orbit coupling, which would split Sn 5p.", "The remaining notes are on the crystal's structure and ground state.", "r²SCAN puts the magnetic metals Cr, Fe and Co too low in energy beside many of their compounds, so one that has been made can seem unstable, most of all where that element is among its competing phases. r²SCAN puts grey tin, the reference for Sn, about 0.1 eV per atom too far below white tin, the metal (against the real difference in Mehl et al., arXiv:2010.07168). So a metal's formation energy can be about 0.1 eV too high for each Sn atom, as our fit to measured intermetallics also finds, with a wide scatter. That changes its energy above the hull only where elemental Sn is a competing phase.", "r²SCAN can give a metal moments that are too large, or that the real one lacks, and can choose the wrong order."], "caution": "The crystal's structure or ground state is in some doubt; see the notes after the results.", "structure": {"origin_choice": 2, "cell": {"a": 4.249, "b": 4.263, "c": 9.064}, "sites": [["Ti", "2a", 0.25, 0.25, 0.166], ["Co", "2b", 0.25, 0.75, 0.6781], ["Co", "2b", 0.25, 0.75, 0.9991], ["Sn", "2a", 0.25, 0.25, 0.4885], ["Sn", "2a", 0.25, 0.25, 0.8298]], "relaxed_in": "r²SCAN", "starting_structure": "a calculated one from the Alexandria database"}, "values": {"filled_shells": {"Ti 3d": {"electrons_per_atom": 2.9, "centre_eV": -2.09, "lower_mark_eV": -4.8, "upper_mark_eV": -0.6}, "Co 3d": {"electrons_per_atom": 8.0, "centre_eV": -1.93, "lower_mark_eV": -3.5, "upper_mark_eV": -0.9}, "Sn 5s": {"electrons_per_atom": 1.4, "centre_eV": -8.14, "lower_mark_eV": -10.4, "upper_mark_eV": -3.9}, "Sn 5p": {"electrons_per_atom": 2.9, "centre_eV": -3.64, "lower_mark_eV": -7.1, "upper_mark_eV": -1.1}}, "states_at_the_fermi_level_per_eV_per_atom": 0.29, "mean_states_per_eV_per_atom_in_ranges_from_the_fermi_level": {"−1.5 to 0 eV": 1.08, "−0.3 to 0 eV": 0.35, "0 to 0.3 eV": 0.33, "0 to 1.5 eV": 0.74}, "shares_at_the_fermi_level_percent": {"Co 3d": 41, "Ti 3d": 28, "Sn 5p": 21, "Sn 5s": 2, "the rest": 8}, "states_at_the_fermi_level_per_eV_per_atom_of_its_element": {"Ti 3d": 0.41, "Co 3d": 0.3, "Sn 5s": 0.015, "Sn 5p": 0.15}}, "ground_state": {"method": "r²SCAN", "program": "our DFT code", "energy_above_hull_meV_per_atom": 90, "magnetic_order": "ferromagnetic", "kind_of_order_is_decided_in_this_method": false}, "notes_on_the_results": {"notes": ["Within 1.5 eV of the Fermi level the density of states, per eV and atom and averaged over about 0.1 eV, is highest (2.46) at −1.40 eV. It stays above half of that from −2.28 to −1.07 eV, which reaches beyond those 1.5 eV. Within 1.5 eV of the Fermi level it is lowest (0.27) at +0.60 eV.", "The remaining notes are on the crystal's structure and ground state.", "The magnetic order is undecided, since the lowest states are too close to rank with confidence."]}, "run_times": {"this_property": ["Our DFT code, r²SCAN single point with density of states (10 atoms, 288 k-points, 2,048-point k-mesh for the density of states, spin-polarised): 80 s on 16 vCPUs (AMD EPYC)."]}}